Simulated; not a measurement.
{"formula": "Ra2Cu2NpS5", "space_group": "C2/m", "property": "refractive index and optical absorption", "method": {"name": "r²SCAN by independent particles, moved to HSE06's gap, without excitons, local fields, phonons or spin–orbit coupling", "program": "dft", "known_error": "We have no test on magnets, and in our tests on 54 other crystals with direct gaps over 1.2 eV, it missed the refractive index measured below the gap by 3% on average."}, "notes": ["In a magnet one shift for all transitions is crude, and those within an ion's own shell, which colour many such crystals, are missing. With Np, spin–orbit coupling could lower the edge by anything from almost nothing to about 1.2 eV, and no value from this spectrum is corrected for that. If p, d or f levels of Np form a band edge, spin–orbit coupling mixes them, which can brighten a weak or forbidden transition, though not one that parity forbids. r²SCAN misplaces the f levels of Np, so the transitions from or to them are unreliable.", "Spin–orbit coupling, which is left out, splits a partly filled f shell, and may change the gap and this spectrum markedly.", "The onsets share the error of HSE06's gap. We have no test on such magnets, and in our tests on four magnetic dioxides of actinides HSE06 missed the measured gap by 0.3 eV on average.", "The remaining notes are on the crystal's structure and ground state.", "Nearly all the compounds of Ra from which the hull is built are copies of like elements' compounds, so a missing competing phase is likelier than usual.", "A partly filled 5f shell has several states in r²SCAN, and a calculation can end in one that is up to 0.1 eV per atom above the lowest, with another gap and another ranking of the magnetic orders.", "The ground state's moments on neptunium are the spins alone, without the orbital moments that spin–orbit coupling brings. The real moments on neptunium, and their order, may be quite different, or they may vanish.", "r²SCAN puts the filled 5f levels of neptunium too high and the empty ones too low, so the real gap may be much wider than r²SCAN's.", "r²SCAN can choose the wrong magnetic order, or give one to a crystal that really has none."], "caution": "The crystal's structure or ground state is in some doubt; see the notes after the results.", "structure": {"cell": {"a": 13.986, "b": 4.117, "c": 9.415, "beta": 115.66}, "sites": [["Ra", "4i", 0.1786, 0, 0.699], ["Cu", "4i", 0.4506, 0, 0.7045], ["Np", "2a", 0, 0, 0], ["S", "2d", 0, 0.5, 0.5], ["S", "4i", 0.1375, 0, 0.3047], ["S", "4i", 0.3922, 0, 0.0638]], "relaxed_in": "r²SCAN", "starting_structure": "a guess, made by putting other elements into another crystal's structure, with its cell estimated from like compounds, by learned potentials and a fit to DFT's volumes"}, "values": {"refractive_index_at_long_wavelengths": 2.54, "electronic_permittivity": 6.43, "refractive_index_at_589_nm": 2.98, "refractive_index_at_589_nm_by_polarisation": {"nearly perpendicular to the bc plane": 2.61, "at 10° from c": 3.13, "along b": 3.2}, "birefringence_at_long_wavelengths": 0.267, "birefringence_at_589_nm": 0.594, "abbe_number": null, "onset_of_direct_absorption_at_1_per_μm_eV": 1.92, "onset_above_band_gap_eV": 0.35, "onset_of_direct_absorption_at_10_per_μm_eV": 2.06, "direct_absorption_at_589_nm_per_μm": 10, "efficiency_of_an_ideal_solar_cell_0.5_μm_thick_by_direct_absorption_percent": 19.4}, "ground_state": {"method": "r²SCAN", "program": "dft", "energy_above_hull_meV_per_atom": 0, "magnetic_order": "antiferromagnetic", "kind_of_order_is_decided_in_this_method": false}, "notes_on_the_results": {"notes": ["Every transition is moved up by 0.91 eV, which makes the least direct gap 1.85 eV, as in HSE06. The band gap in HSE06 is 1.57 eV, and without phonons nothing is absorbed between the two.", "The transition across r²SCAN's least direct gap is forbidden or nearly so: its Kane energy 2|p|²/m is under 0.01 eV. The first transition at that point whose mean Kane energy is 1 eV or more lies 1.84 eV higher.", "The polarisations' onsets lie close together: their spread, from where one reaches 1 per μm to where all do, is 0.06 eV.", "Up to 9 eV, the mean ε₂, smoothed by 0.1 eV, has 5 peaks, of which the lowest in energy and the most prominent are 3.3 at 2.5 eV, 2.8 at 3.2 eV, 5.3 at 4.5 eV and 6.1 at 6.1 eV.", "Light of 589 nm lies above the direct gap, so the index there is the real part of a complex one, which we haven't tested and which can change fast with the wavelength. The mean index doesn't rise from 656 nm to 486, where it is 2.98 and 2.66, so it has no Abbe number.", "Sunlight (AM1.5G) offers 26.5 mA/cm² above the band gap of 1.57 eV, of which a film 500 nm thick on a mirror, with no reflection at its front, absorbs 16.7 by direct transitions. With only the radiative loss of a perfect absorber with that gap, a film's efficiency would be 19.4%.", "The remaining notes are on the crystal's structure and ground state.", "The magnetic order is undecided, since the lowest states are too close to rank with confidence.", "The gap depends on the order: in r²SCAN and on the same k-points, another state, with a net moment of 3.0 μB per formula unit, has a gap that is 0.06 eV narrower."]}, "run_times": {"this_property": ["HSE06 single point with band energies, 2 runs (20 atoms, 10 k-points, bands at 4 k-points, spin-polarised): 8.9 to 9.8 min each on 32 vCPUs (Intel Xeon).", "PBEsol+U single point, 2 runs (20 atoms, 10 k-points, spin-polarised): 28 to 74 s each on 4 vCPUs (Intel Xeon).", "PBEsol+U search for the lowest filling of the orbitals (20 atoms, 10 k-points, spin-polarised, light settings): 6.8 min on 4 vCPUs (Intel Xeon).", "r²SCAN single point with independent-particle optics, 2 runs (20 atoms, 96 k-points, spin-polarised): 2.6 min (1 k-point for the optics, 74 empty bands) and 63 min (134 empty bands, k·p interpolation between the k-points) on 16 vCPUs (Intel Xeon).", "Together these used 28 vCPU-hours."]}}